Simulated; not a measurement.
{"formula": "Pu2SiO5", "space_group": "C2/c", "property": "orbital make-up of the electronic states", "method": {"name": "r²SCAN+U (U = 1 eV on Pu), with Löwdin's projections of the states", "program": "dft", "known_error": "We haven't tested it with a U on an f shell, and without a U another choice of orbitals often changes a share by 10 to 60% of itself, and typically moves a centre by 0.1 eV, or by 0.3 for an early metal's d and 0.7 for a metal's p."}, "notes": ["The DFT code projects the states on free atoms' orbitals, made orthogonal by Löwdin's method, and our own script averages over energy, so counts and shares are approximate.", "A shell's centre is the mean energy of the middle 80% of its filled states, over all its element's atoms, and its marks are the means around their 10% and 90% points. Its count includes its share of the bonds, so a formally empty shell has one too.", "What a shell has below the lowest energy that is counted, as in the 2s bands of N, O and F, is left out, so its count can be short.", "Energies are from the valence-band top, and states are counted down to −12 eV. A shell may have gaps between its marks, so its centre is a mean and needn't be a level. Weight in a distant band can pull a mark far out, and the centre too.", "The U lowers the filled states of the shell that it acts on and raises the empty ones, so these figures depend on its size.", "In reality the 5f states of Pu are much changed by spin–orbit coupling and by correlation, which are left out, so their figures are only a rough guide.", "The shares of the highest filled and the lowest empty state are means over any states that are degenerate with them. Those within 0.3 eV can differ, since a flatter band nearby can outweigh that state.", "The rest of the states lies in shells that aren't named, such as most elements' outer s, or in no orbital, as between the atoms. Most metals' empty p shells aren't projected on, so their neighbours' counts and shares take in part of that weight.", "The d shell of Pu is wide enough to take in part of the neighbours' states, so its weight in the filled states can be too high.", "The remaining notes are on the crystal's structure and ground state.", "With spin–orbit coupling a gap in r²SCAN+U is usually too narrow, so it needn't be nearer the real one than the gap without.", "r²SCAN+U can choose the wrong magnetic order, or give one to a crystal that really has none."], "caution": "The crystal's structure or ground state is in some doubt; see the notes after the results.", "values": {"filled_shells": {"Pu 6d": {"electrons_per_atom": 1.1, "centre_eV": -4.98, "lower_mark_eV": -6.9, "upper_mark_eV": -3.3}, "Pu 5f": {"electrons_per_atom": 5.2, "centre_eV": -0.73, "lower_mark_eV": -2.7, "upper_mark_eV": -0.1}, "Si 3p": {"electrons_per_atom": 0.9, "centre_eV": -6.41, "lower_mark_eV": -6.8, "upper_mark_eV": -4.9}, "O 2p": {"electrons_per_atom": 4.9, "centre_eV": -4.63, "lower_mark_eV": -6.9, "upper_mark_eV": -3.2}}, "shares_within_0.3_eV_of_the_valence_band_top_percent": {"Pu 5f": 95, "O 2p": 3, "Pu 6d": 1, "the rest": 1}, "shares_within_0.3_eV_of_the_conduction_band_bottom_percent": {"Pu 5f": 91, "O 2p": 3, "Pu 6d": 3, "the rest": 2}, "shares_of_the_highest_filled_state_percent": {"Pu 5f": 95, "O 2p": 4, "Pu 6d": 1, "the rest": 1}, "shares_of_the_lowest_empty_state_percent": {"Pu 5f": 79, "O 2p": 3, "Pu 6d": 2, "the rest": 16}}, "structure": {"cell": {"a": 14.708, "b": 7.058, "c": 10.894, "beta": 121.87}, "sites": [["Pu", "8f", 0.0372, 0.2486, 0.4729], ["Pu", "8f", 0.1496, 0.0988, 0.8423], ["Si", "8f", 0.1803, 0.4171, 0.3047], ["O", "8f", 0.0123, 0.082, 0.8888], ["O", "8f", 0.0989, 0.4863, 0.1379], ["O", "8f", 0.1223, 0.2309, 0.3245], ["O", "8f", 0.1936, 0.4199, 0.9193], ["O", "8f", 0.2029, 0.1365, 0.6673]], "relaxed_in": "r²SCAN+U (U = 1 eV on Pu)", "starting_structure": "a guess, made by putting other elements into another crystal's structure, and relaxing or resizing it with learned potentials"}, "ground_state": {"method": "r²SCAN+U", "program": "dft", "energy_above_hull_meV_per_atom": 0, "magnetic_order": "antiferromagnetic"}, "notes_on_the_results": {"notes": ["The remaining notes are on the crystal's structure and ground state.", "The ground state's moments on plutonium are the spins alone, without the orbital moments that spin–orbit coupling brings. The real moments on plutonium, and their order, may be quite different, or they may vanish.", "The electrons with a U may settle in several states, and this is the lowest that a search found in this cell.", "The ground state's band edges weren't searched for again with spin–orbit coupling, so its gap with that may be too wide."]}, "run_times": {"this_property": ["r²SCAN+U single point with density of states (32 atoms, 5×5×5 k-mesh, 10×10×10 k-mesh for the density of states, spin-polarised): 11 min on 16 vCPUs (AMD EPYC)."]}}